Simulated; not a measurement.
{"formula": "ReCl3", "space_group": "R-3m", "property": "relaxed structure and ground state", "method": {"name": "MS2", "program": "VASP 6.6.1", "in_general": "The crystal is relaxed with density functional theory in VASP, a plane-wave PAW code, using MS2, a meta-GGA functional, with spin. DFT starts from a learned potential's guess (PET-MAD or PET-OMat) where that lies near the starting structure, and from the starting structure too where the guess goes far. A few collinear magnetic orders are tried wherever a moment survives, and the relaxation keeps the starting symmetry unless such an order lowers it. All this is at 0 K, for perfectly ordered crystals, without zero-point energy, spin–orbit coupling, a Hubbard U or long-range dispersion forces. VASP gives the energies, forces and stresses, and our own optimiser moves the atoms and the cell, with the stress corrected for the finite cutoff. In our tests, runs on one structure settled in states up to 0.17 eV per atom apart, and volumes were up to 8% too small."}, "structure": {"cell": {"a": 10.223, "c": 22.799}, "sites": [["Re", "18h", 0.0785, 0.9215, 0.2796], ["Cl", "18h", 0.1058, 0.8942, 0.1832], ["Cl", "18h", 0.1061, 0.8939, 0.3817], ["Cl", "18h", 0.1566, 0.8434, 0.7193]], "relaxed_in": "MS2", "starting_structure": "a measured one from the Crystallography Open Database", "before_relaxation": {"space_group": "R-3m", "cell": {"a": 10.33, "c": 20.36}, "sites": [["Re", "18h", 0.0803, 0.9197, 0.2738], ["Cl", "18h", 0.0957, 0.9043, 0.1622], ["Cl", "18h", 0.1041, 0.8959, 0.3898], ["Cl", "18h", 0.1585, 0.8415, 0.7213]]}}, "values": {"volume_Å3_per_atom": 28.66, "density_g_per_cm3": 4.24, "formation_energy_eV_per_atom": -0.694, "band_gap_eV": 1.15, "least_direct_gap_eV": 1.2, "magnetic_order": "none"}, "measured": ["Measured at an unlisted temperature: a = 10.330 Å and c = 20.360 Å (Cotton and Mague, Inorganic Chemistry 3, 1402, 1964; COD 4343759). The relaxed volume is 9.7% larger. In the measured cell, the relaxed fractional coordinates put the farthest atom 0.46 Å from its measured place. One Re atom's 2 nearest Re in the measured crystal lie at a mean of 2.49 Å, and in the relaxed one the same atoms lie at a mean of 2.41 Å. Either the calculation or the measurement may be at fault, since published coordinates are often much less sure than the cell."], "notes_on_the_results": {"notes": ["Relaxed ReCl₃: space group R-3m, 24 atoms in the primitive cell, 28.66 Å³ per atom, 4.24 g/cm³", "Neighbours: Re has 5 Cl at 2.25 to 2.64 Å and 2 Re at 2.41 Å. Cl1 has 1 Re at 2.25 Å. Cl2 has 2 Re at 2.38 and 2.64 Å (104° apart). Cl3 has 2 Re at 2.40 Å (60° apart).", "The strongest bonds, judged by their lengths, form layers, and the shortest contact between those is Cl–Cl at 4.04 Å.", "DFT ends in this structure both from the starting structure and from a learned potential's guess.", "Formation energy: −0.694 eV per atom, from hcp Re (space group P6_3/mmc) and Cl₂ molecules.", "Magnetism: no moments. No lower state came from starting with parallel or opposed spins.", "Band gap (MS2): 1.15 eV, indirect, from a point near k = (0.33, 0.33, 0) to the zone-boundary point k = (0, 0, 1.5). The least direct gap is 1.20 eV, at a point near k = (0.25, 0.5, 0.4). Here k is in the reciprocal axes of the conventional cell."]}, "run_times": {"this_calculation": ["VASP, MS2 single point, 4 runs (24 atoms, 9 k-points, light settings): from 2.4 min to 31 min (spin-polarised) on 4 vCPUs, summing to 52 min.", "The learned potential PET-OMat, finite-difference Hessian to precondition DFT's relaxation, 5 runs (24 atoms): 8 to 11 s each on 4 vCPUs, summing to 46 s.", "VASP, MS2 relaxation, 5 runs (24 atoms): from 8.8 min (3×3×3 k-mesh, 3 steps) to 31 min (9 k-points, 13 steps) on 16 vCPUs, summing to 84 min.", "VASP, MS2 single point with band energies (24 atoms, 16 k-points, bands at 74 k-points): 17 min on 16 vCPUs (AMD EPYC).", "Together these used 30 vCPU-hours."]}}